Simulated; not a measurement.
{"formula": "RbTl(HF2)2", "space_group": "I422", "property": "electric field gradients and quadrupole couplings", "method": {"name": "r²SCAN", "program": "dft", "known_error": "In our tests on 74 crystals, 83 quadrupole couplings of various elements lay typically 10% from the measured ones, and within 25% four times in five, though small ones can be far off."}, "notes": ["The gradients are for atoms at rest. Vzz is the tensor's principal value of largest size. A coupling is the size of eQVzz/h, for the isotope's tabulated quadrupole moment Q (Stone, IAEA, INDC(NDS)-0833, 2021).", "Spin–orbit coupling is left out, which can move the gradients at and beside Tl. In our tests it moved some heavy elements' by next to nothing, and Bi's in Bi₂Se₃ by over half.", "We haven't compared a gradient at Tl with measurement, so the known error doesn't cover it.", "Our tests had no ²H.", "The remaining notes are on the crystal's structure and ground state.", "Without spin–orbit coupling, the gap in r²SCAN of a halide of Tl or Pb is typically about 10% too narrow.", "With spin–orbit coupling a gap in r²SCAN is usually too narrow, so it needn't be nearer the real one than the gap without."], "structure": {"cell": {"a": 5.808, "c": 7.261}, "sites": [["Rb", "2a", 0, 0, 0], ["Tl", "2b", 0, 0, 0.5], ["H", "4d", 0, 0.5, 0.25], ["F", "8j", 0.1387, 0.6387, 0.25]], "relaxed_in": "r²SCAN", "starting_structure": "a calculated one from the Open Quantum Materials Database"}, "values": {"sites": {"Rb": {"Vzz_1e21_V_per_m2": -1.47, "asymmetry": 0.0, "Vzz_axis": "along c", "isotope": "87Rb", "quadrupole_coupling_size_MHz": 4.76, "highest_NQR_line_MHz": 2.38}, "Tl": {"Vzz_1e21_V_per_m2": -2.16, "asymmetry": 0.0}, "H": {"Vzz_1e21_V_per_m2": 0.79, "asymmetry": 0.04, "isotope": "2H", "quadrupole_coupling_size_MHz": 0.054, "highest_NQR_line_MHz": 0.041}, "F": {"Vzz_1e21_V_per_m2": 9.67, "asymmetry": 0.2}}}, "ground_state": {"method": "r²SCAN", "program": "dft", "energy_above_hull_meV_per_atom": 1, "magnetic_order": "none"}, "run_times": {"this_property": ["r²SCAN single point with electric field gradients (8 atoms, 7×7×7 k-mesh): 9 s on 4 vCPUs (Intel Xeon)."]}}